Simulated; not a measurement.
{"formula": "Ag3P11", "space_group": "Cm", "property": "self-trapping of a carrier as a small polaron", "of": {"carrier": "hole"}, "method": {"name": "r²SCAN supercell at one k-point, searched from several distortions in PBEsol, with the carrier's self-interaction avoided by taking its energy from an orbital of the distorted, neutral cell and its forces from a run with a twentieth of it", "program": "VASP 6.6.1, with our DFT code for the permittivities", "known_error": "In 34 cases in oxides and halides, of which only three were free holes, it agreed with measurement on whether a carrier traps itself."}, "notes": ["Only a few of the crystal's bonds and sites were distorted, so a trap elsewhere isn't ruled out."], "values": {"trapping_energy_eV": 0.0}, "structure": {"cell": {"a": 13.049, "b": 7.587, "c": 6.637, "beta": 118.92}, "sites": [["Ag", "2a", 0, 0, 0], ["Ag", "2a", 0.2921, 0, 0.0269], ["Ag", "2a", 0.589, 0, 0.7982], ["P", "2a", 0.0832, 0, 0.7245], ["P", "2a", 0.4917, 0, 0.0485], ["P", "2a", 0.8104, 0, 0.0399], ["P", "4b", 0.0209, 0.2443, 0.5272], ["P", "4b", 0.0802, 0.2713, 0.2622], ["P", "4b", 0.2627, 0.3507, 0.498], ["P", "4b", 0.3333, 0.2775, 0.2676]], "relaxed_in": "r²SCAN", "starting_structure": "a measured one from the Crystallography Open Database"}, "ground_state": {"method": "r²SCAN", "program": "our DFT code", "energy_above_hull_meV_per_atom": 0, "magnetic_order": "none"}, "notes_on_the_results": {"notes": ["The supercell has 56 atoms, and its images lie 10.1 Å apart. In that cell, at one mean-value k-point, away from Γ, VASP relaxed five starting distortions with PBEsol, in which none bound the hole, and then the likeliest of them with r²SCAN. In r²SCAN, at that k-point, the undistorted cell's highest filled orbital is 60% on P and 40% on Ag, counting only what lies within spheres about the atoms.", "No self-trapped hole was found. From the likeliest starting structure it spread too far to count as localised in both functionals, even when the forces that it exerts on the atoms were artificially increased. So the trapping energy is given as 0. A large polaron, wider than the cell, isn't ruled out.", "A starting distortion around a single atom was calculated for Ag and P. A lower state may have been missed, since the starting structures covered one of the seven sites of P.", "The remaining notes are on the crystal's structure and ground state.", "At its size, the gap in r²SCAN is typically 20 to 40% too narrow, by our tests, and can be under half the real one."]}, "run_times": {"this_property": ["Our DFT code, r²SCAN single point (14 atoms, 30 k-points): 5 s on 4 vCPUs (AMD EPYC).", "Our DFT code, r²SCAN DFPT Γ-point phonons, permittivity and Born charges with their ground state (14 atoms, 75 k-points, further k-points of its own for the field's response): 99 s on 16 vCPUs (AMD EPYC)."]}}